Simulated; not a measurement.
{"formula": "Ti5Al2Sn", "space_group": "I4/mmm", "property": "relaxed structure and formation energy", "method": {"name": "r²SCAN", "program": "dft", "known_error": "On alloys and other crystals with few anions or none in our tests, it missed measured formation enthalpies by 0.05 eV per atom and volumes by 1.5% on average. Its competing phases and elements may have used one too. Put on one zero, their energies agreed within 0.13 meV per atom in nine of ten, but about one magnetic run in fifty ended in another state."}, "notes": ["A learned potential took the relaxation's first steps, and DFT finished it. No distortion of lower symmetry was looked for, except any that an order of spins or orbitals brings, so the crystal may be unstable against one.", "The values with spin–orbit coupling rest on a further run, with no atom moved and the spins started along c. All the others leave it out.", "The hull is built from a list of measured and predicted phases of these elements, in the same method. Most of those were relaxed by a learned potential and then loosely by DFT, which in a few left the potential's cell as it was.", "In our tests the cohesive energies of 22 transition metals missed by 0.4 eV per atom on average, and a compound carries its elements' errors in proportion.", "The states at the Fermi level are averaged over about 0.1 eV.", "A label such as Ti1 counts that element's sites, in the structure's order.", "The formation energy is relative to ω-Ti (lower in r²SCAN than its usual form), fcc Al and grey Sn.", "Our list of phases has no other structure of this formula, so none was compared.", "r²SCAN puts grey tin, the reference for Sn, about 0.1 eV per atom too far below white tin, the metal (against the real difference in Mehl et al., arXiv:2010.07168). So a metal's formation energy can be about 0.1 eV too high for each Sn atom, as our fit to measured intermetallics also finds, with a wide scatter. That changes its energy above the hull only where elemental Sn is a competing phase."], "caution": "Some of these results are doubtful; see the notes after them.", "structure": {"cell": {"a": 4.05, "c": 16.57}, "sites": [["Ti", "2a", 0, 0, 0], ["Ti", "8g", 0, 0.5, 0.1311], ["Al", "4e", 0, 0, 0.2489], ["Sn", "2b", 0, 0, 0.5]], "relaxed_in": "r²SCAN", "before_relaxation": {"source": "a calculated one from the Alexandria database", "space_group": "I4/mmm", "cell": {"a": 4.062, "c": 16.574}, "sites": [["Ti", "2a", 0, 0, 0], ["Ti", "8g", 0, 0.5, 0.1311], ["Al", "4e", 0, 0, 0.2489], ["Sn", "2b", 0, 0, 0.5]]}}, "values": {"formation_energy_eV_per_atom": -0.382, "energy_above_hull_meV_per_atom": 12, "cohesive_energy_eV_per_atom": 4.61, "band_gap_eV": 0.0, "states_at_fermi_level_per_eV_per_atom": 0.71, "unenhanced_sommerfeld_coefficient_mJ_per_K2_per_mol_of_atoms": 1.66, "density_g_per_cm3": 5.03, "volume_Å3_per_atom": 16.99, "magnetic_order": "antiferromagnetic", "kind_of_order_is_decided_in_this_method": false, "net_moment_μB_per_formula_unit": 0.0, "formation_energy_with_spin_orbit_eV_per_atom": -0.382, "band_gap_with_spin_orbit_eV": 0.0, "states_at_fermi_level_with_spin_orbit_per_eV_per_atom": 0.71, "dimensions_of_bonding": 3, "is_polar": false, "nearest_neighbours_Å": {"Ti–Al": 2.81, "Ti–Sn": 2.86}, "neighbours": {"Ti1": "4 Sn at 2.86 Å and 8 Ti at 2.97 Å [cuboctahedron]", "Ti2": "4 Al (2 at 2.81 and 2 at 2.84 Å), 6 Ti (4 at 2.86 and 2 at 2.97 Å) and 2 Sn at 2.97 Å [cuboctahedron]", "Al": "8 Ti (4 at 2.81 and 4 at 2.84 Å) and 4 Al at 2.86 Å [cuboctahedron]", "Sn": "12 Ti (4 at 2.86 and 8 at 2.97 Å) [cuboctahedron]"}, "lowest_mixture_of_other_formulas": [{"formula": "TiAl", "space_group": "P4/mmm", "share_of_atoms": 0.5, "formation_energy_eV_per_atom": -0.444, "structure_is_from": "the Materials Project"}, {"formula": "Ti3Sn", "space_group": "Pm-3n", "share_of_atoms": 0.5, "formation_energy_eV_per_atom": -0.344, "structure_is_by_analogy": true}], "energy_above_that_mixture_meV_per_atom": 12}, "notes_on_the_results": {"notes": ["The relaxed crystal is itself among the listed phases, one from Alexandria.", "The magnetic order is undecided, since the lowest states are too close to rank with confidence. DFT often gives a metal weak moments that the real one lacks, so this one's may not be real."]}, "run_times": {"relaxation_and_ground_state": ["The learned potential PET-MAD, first guess at the structure, which DFT may not use (8 atoms): 11 s on 4 vCPUs (Intel Xeon).", "r²SCAN single point, 11 runs (8 atoms): from 8 s (64 k-points, spin-polarised) to 37 s (400 k-points, spin-polarised, light settings) on 4 vCPUs (AMD EPYC), summing to 3.4 min.", "r²SCAN single point, 8 runs (spin-polarised): from 12 s (16 atoms, 196 k-points, light settings) to 26 s (16 atoms, 200 k-points, light settings) on 16 vCPUs (AMD EPYC), summing to 2.5 min.", "r²SCAN relaxation, 4 runs (8 atoms, 400 k-points, spin-polarised): from 11 s (2 steps) to 18 s (5 steps) on 16 vCPUs (AMD EPYC), summing to 59 s.", "r²SCAN single point, 2 runs (8 atoms, 400 k-points, spin-polarised, light settings): 1.8 to 8.3 min each on 4 vCPUs (AMD EPYC).", "r²SCAN single point with band energies (8 atoms, 784 k-points, bands at 282 k-points, spin-polarised): 31 s on 16 vCPUs (AMD EPYC).", "r²SCAN single point with density of states (8 atoms, 147 k-points, 1,176-point k-mesh for the density of states, spin-polarised): 11 s on 16 vCPUs (AMD EPYC).", "r²SCAN+SOC single point with density of states (8 atoms, 147 k-points, 1,176-point k-mesh for the density of states): 55 s on 16 vCPUs (AMD EPYC).", "Together these used 2.3 vCPU-hours."]}}